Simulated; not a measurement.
{"formula": "CuSbS", "space_group": "Pmn2_1", "property": "Bader charges", "method": {"name": "r²SCAN, with Bader's analysis of the density", "program": "our DFT code", "known_error": "In our tests on over 100 crystals, our DFT code's and VASP's mean charges of an element differed by 0.01 e in the median, and by about 0.3 e at most, in perchlorates, where our DFT code's match a calculation with all the electrons."}, "notes": ["A Bader charge is not an oxidation state: in a salt it's usually smaller, and in an alloy it also counts how the atoms share the space.", "Our own script averages the atoms' charges, and gives any maximum of the density on a bond between two like atoms of a non-metal or metalloid to those atoms.", "Electrons between the atoms, as in an electride, count as an atom's unless the density has a maximum there.", "The values leave out spin–orbit coupling."], "caution": "The crystal's structure or ground state is in some doubt; see the notes after the results.", "values": {"mean_charges_e": {"Cu": 0.35, "Sb": 0.47, "S": -0.82}, "mean_basin_volumes_Å3": {"Cu": 12.6, "Sb": 24.6, "S": 21.9}}, "structure": {"cell": {"a": 3.663, "b": 5.183, "c": 6.215}, "sites": [["Cu", "2a", 0, 0.1975, 0], ["Sb", "2a", 0, 0.447, 0.3796], ["S", "2a", 0, 0.0665, 0.621]], "relaxed_in": "r²SCAN", "starting_structure": "a calculated one from the Alexandria database"}, "ground_state": {"method": "r²SCAN", "program": "our DFT code", "energy_above_hull_meV_per_atom": 105, "magnetic_order": "none"}, "notes_on_the_results": {"notes": ["The remaining notes are on the crystal's structure and ground state.", "Another structure of this formula, one built by analogy in space group Pnma, lies 66 meV per atom below the crystal."]}, "run_times": {"this_property": ["Our DFT code, r²SCAN single point with Bader charges (6 atoms, 756 k-points): 35 s on 4 vCPUs (AMD EPYC)."]}}